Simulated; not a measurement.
{"series": "exchange with a surface group, as the crystal changes (reaction: H₂(g) + Cl* → H* + HCl(g); face: (001)-2×1; cover of the other sites: Cl)", "what_changes": "the crystal", "about": "These values are gathered from the members' own records, and the series may have further members that aren't given here. A pair of members is compared in the methods that have both. The methods disagree on it if two put it in opposite orders, each by more than any stated margin, and it's otherwise too close to tell if one is within that margin. Signs are counted likewise. A percentage is null where the mean size is within the margin. Agreement between methods doesn't show that they're right.", "quantities": [{"quantity": "the barrier from the lowest earlier minimum on the surface to the saddle, in eV", "methods_and_checks": ["Plane-wave PAW DFT on slabs in the DFT code, with no zero-point terms. A learned potential proposed the structures, r²SCAN+rVV10 converged them, and any other method is a single point on those. This sort of step hasn't been checked against measurements. Where 17 of our saddles' energies from the gas were set against experiments, mostly for small molecules on silicon and metals, r²SCAN+rVV10 was off by 0.38 eV on average (70% of their mean size), and too low in 16. On the same structures the error was 0.30 eV (55%) in rev-vdW-DF2, 0.28 eV (51%) in RPBE. RPBE has no dispersion term, so can put a state that dispersion binds, as it does a large adsorbed molecule, far too high. The methods' agreement is therefore also counted without it. A value “on a cluster” is a hybrid's on the slab, corrected to the named method on a cluster that is cut from it, and so isn't independent of that hybrid's."], "members": [{"member": "Ge, at a surface Ge atom", "r²SCAN+rVV10": 1.69, "CCSD(T) on a cluster": 1.87, "HSE06-D3(BJ)": 1.72, "rev-vdW-DF2": 1.63, "RPBE": 2.05, "ωB97M-V": 1.77}, {"member": "Si, at a surface Si atom", "r²SCAN+rVV10": 1.99, "CCSD(T) on a cluster": 2.16, "HSE06-D3(BJ)": 1.99, "rev-vdW-DF2": 1.94, "RPBE": 2.33, "ωB97M-V": 2.08}], "agreement": {"margin": 0.03, "all methods but CCSD(T) on a cluster and RPBE": {"on_each_member's_sign": {"agree": 2, "disagree": 0}, "on_each_pair's_order": {"agree": 1, "disagree": 0}}, "all methods": {"on_each_member's_sign": {"agree": 2, "disagree": 0}, "on_each_pair's_order": {"agree": 1, "disagree": 0}}, "HSE06-D3(BJ) against r²SCAN+rVV10": {"on_each_member's_sign": {"agree": 2, "disagree": 0}, "on_each_pair's_order": {"agree": 1, "disagree": 0}, "mean_difference": 0.015, "mean_absolute_difference_as_percent_of_the_mean_size": 0.8, "mean_absolute_difference_in_changes_between_members_as_percent_of_their_mean_size": 10.0}, "rev-vdW-DF2 against r²SCAN+rVV10": {"on_each_member's_sign": {"agree": 2, "disagree": 0}, "on_each_pair's_order": {"agree": 1, "disagree": 0}, "mean_difference": -0.055, "mean_absolute_difference_as_percent_of_the_mean_size": 3.0, "mean_absolute_difference_in_changes_between_members_as_percent_of_their_mean_size": 3.3}, "ωB97M-V against r²SCAN+rVV10": {"on_each_member's_sign": {"agree": 2, "disagree": 0}, "on_each_pair's_order": {"agree": 1, "disagree": 0}, "mean_difference": 0.085, "mean_absolute_difference_as_percent_of_the_mean_size": 4.6, "mean_absolute_difference_in_changes_between_members_as_percent_of_their_mean_size": 3.3}, "CCSD(T) on a cluster against r²SCAN+rVV10": {"on_each_member's_sign": {"agree": 2, "disagree": 0}, "on_each_pair's_order": {"agree": 1, "disagree": 0}, "mean_difference": 0.175, "mean_absolute_difference_as_percent_of_the_mean_size": 9.5, "mean_absolute_difference_in_changes_between_members_as_percent_of_their_mean_size": 3.3}, "RPBE against r²SCAN+rVV10": {"on_each_member's_sign": {"agree": 2, "disagree": 0}, "on_each_pair's_order": {"agree": 1, "disagree": 0}, "mean_difference": 0.35, "mean_absolute_difference_as_percent_of_the_mean_size": 19.0, "mean_absolute_difference_in_changes_between_members_as_percent_of_their_mean_size": 6.7}}}, {"quantity": "the largest rise on the whole way from the reactants to the products, any desorption included, in eV", "methods_and_checks": ["Plane-wave PAW DFT on slabs in the DFT code, with no zero-point terms. A learned potential proposed the structures, r²SCAN+rVV10 converged them, and any other method is a single point on those. This sort of step hasn't been checked against measurements. Where 17 of our saddles' energies from the gas were set against experiments, mostly for small molecules on silicon and metals, r²SCAN+rVV10 was off by 0.38 eV on average (70% of their mean size), and too low in 16. On the same structures the error was 0.30 eV (55%) in rev-vdW-DF2, 0.28 eV (51%) in RPBE. RPBE has no dispersion term, so can put a state that dispersion binds, as it does a large adsorbed molecule, far too high. The methods' agreement is therefore also counted without it. A value “on a cluster” is a hybrid's on the slab, corrected to the named method on a cluster that is cut from it, and so isn't independent of that hybrid's."], "members": [{"member": "Ge, at a surface Ge atom", "r²SCAN+rVV10": 1.69, "CCSD(T) on a cluster": 1.87, "HSE06-D3(BJ)": 1.72, "rev-vdW-DF2": 1.63, "RPBE": 2.05, "ωB97M-V": 1.77}, {"member": "Si, at a surface Si atom", "r²SCAN+rVV10": 1.99, "CCSD(T) on a cluster": 2.16, "HSE06-D3(BJ)": 1.99, "rev-vdW-DF2": 1.94, "RPBE": 2.33, "ωB97M-V": 2.08}], "agreement": {"margin": 0.03, "all methods but CCSD(T) on a cluster and RPBE": {"on_each_member's_sign": {"agree": 2, "disagree": 0}, "on_each_pair's_order": {"agree": 1, "disagree": 0}}, "all methods": {"on_each_member's_sign": {"agree": 2, "disagree": 0}, "on_each_pair's_order": {"agree": 1, "disagree": 0}}, "HSE06-D3(BJ) against r²SCAN+rVV10": {"on_each_member's_sign": {"agree": 2, "disagree": 0}, "on_each_pair's_order": {"agree": 1, "disagree": 0}, "mean_difference": 0.015, "mean_absolute_difference_as_percent_of_the_mean_size": 0.8, "mean_absolute_difference_in_changes_between_members_as_percent_of_their_mean_size": 10.0}, "rev-vdW-DF2 against r²SCAN+rVV10": {"on_each_member's_sign": {"agree": 2, "disagree": 0}, "on_each_pair's_order": {"agree": 1, "disagree": 0}, "mean_difference": -0.055, "mean_absolute_difference_as_percent_of_the_mean_size": 3.0, "mean_absolute_difference_in_changes_between_members_as_percent_of_their_mean_size": 3.3}, "ωB97M-V against r²SCAN+rVV10": {"on_each_member's_sign": {"agree": 2, "disagree": 0}, "on_each_pair's_order": {"agree": 1, "disagree": 0}, "mean_difference": 0.085, "mean_absolute_difference_as_percent_of_the_mean_size": 4.6, "mean_absolute_difference_in_changes_between_members_as_percent_of_their_mean_size": 3.3}, "CCSD(T) on a cluster against r²SCAN+rVV10": {"on_each_member's_sign": {"agree": 2, "disagree": 0}, "on_each_pair's_order": {"agree": 1, "disagree": 0}, "mean_difference": 0.175, "mean_absolute_difference_as_percent_of_the_mean_size": 9.5, "mean_absolute_difference_in_changes_between_members_as_percent_of_their_mean_size": 3.3}, "RPBE against r²SCAN+rVV10": {"on_each_member's_sign": {"agree": 2, "disagree": 0}, "on_each_pair's_order": {"agree": 1, "disagree": 0}, "mean_difference": 0.35, "mean_absolute_difference_as_percent_of_the_mean_size": 19.0, "mean_absolute_difference_in_changes_between_members_as_percent_of_their_mean_size": 6.7}}}, {"quantity": "the saddle's energy from the gas, in eV", "methods_and_checks": ["Plane-wave PAW DFT on slabs in the DFT code, with no zero-point terms. A learned potential proposed the structures, r²SCAN+rVV10 converged them, and any other method is a single point on those. This sort of step hasn't been checked against measurements. Where 17 of our saddles' energies from the gas were set against experiments, mostly for small molecules on silicon and metals, r²SCAN+rVV10 was off by 0.38 eV on average (70% of their mean size), and too low in 16. On the same structures the error was 0.30 eV (55%) in rev-vdW-DF2, 0.28 eV (51%) in RPBE. RPBE has no dispersion term, so can put a state that dispersion binds, as it does a large adsorbed molecule, far too high. The methods' agreement is therefore also counted without it. A value “on a cluster” is a hybrid's on the slab, corrected to the named method on a cluster that is cut from it, and so isn't independent of that hybrid's."], "members": [{"member": "Ge, at a surface Ge atom", "r²SCAN+rVV10": 1.66, "CCSD(T) on a cluster": 1.83, "HSE06-D3(BJ)": 1.67, "rev-vdW-DF2": 1.59, "RPBE": 2.06, "ωB97M-V": 1.73}, {"member": "Si, at a surface Si atom", "r²SCAN+rVV10": 1.96, "CCSD(T) on a cluster": 2.12, "HSE06-D3(BJ)": 1.94, "rev-vdW-DF2": 1.9, "RPBE": 2.34, "ωB97M-V": 2.04}], "agreement": {"margin": 0.03, "all methods but CCSD(T) on a cluster and RPBE": {"on_each_member's_sign": {"agree": 2, "disagree": 0}, "on_each_pair's_order": {"agree": 1, "disagree": 0}}, "all methods": {"on_each_member's_sign": {"agree": 2, "disagree": 0}, "on_each_pair's_order": {"agree": 1, "disagree": 0}}, "HSE06-D3(BJ) against r²SCAN+rVV10": {"on_each_member's_sign": {"agree": 2, "disagree": 0}, "on_each_pair's_order": {"agree": 1, "disagree": 0}, "mean_difference": -0.005, "mean_absolute_difference_as_percent_of_the_mean_size": 0.8, "mean_absolute_difference_in_changes_between_members_as_percent_of_their_mean_size": 10.0}, "rev-vdW-DF2 against r²SCAN+rVV10": {"on_each_member's_sign": {"agree": 2, "disagree": 0}, "on_each_pair's_order": {"agree": 1, "disagree": 0}, "mean_difference": -0.065, "mean_absolute_difference_as_percent_of_the_mean_size": 3.6, "mean_absolute_difference_in_changes_between_members_as_percent_of_their_mean_size": 3.3}, "ωB97M-V against r²SCAN+rVV10": {"on_each_member's_sign": {"agree": 2, "disagree": 0}, "on_each_pair's_order": {"agree": 1, "disagree": 0}, "mean_difference": 0.075, "mean_absolute_difference_as_percent_of_the_mean_size": 4.1, "mean_absolute_difference_in_changes_between_members_as_percent_of_their_mean_size": 3.3}, "CCSD(T) on a cluster against r²SCAN+rVV10": {"on_each_member's_sign": {"agree": 2, "disagree": 0}, "on_each_pair's_order": {"agree": 1, "disagree": 0}, "mean_difference": 0.165, "mean_absolute_difference_as_percent_of_the_mean_size": 9.1, "mean_absolute_difference_in_changes_between_members_as_percent_of_their_mean_size": 3.3}, "RPBE against r²SCAN+rVV10": {"on_each_member's_sign": {"agree": 2, "disagree": 0}, "on_each_pair's_order": {"agree": 1, "disagree": 0}, "mean_difference": 0.39, "mean_absolute_difference_as_percent_of_the_mean_size": 21.5, "mean_absolute_difference_in_changes_between_members_as_percent_of_their_mean_size": 6.7}}}, {"quantity": "the adsorption energy, in eV", "methods_and_checks": ["Plane-wave PAW DFT on slabs in the DFT code, with no zero-point terms. A learned potential proposed the structures, r²SCAN+rVV10 converged them, and any other method is a single point on those. This sort of step hasn't been checked against measurements. Where 17 of our saddles' energies from the gas were set against experiments, mostly for small molecules on silicon and metals, r²SCAN+rVV10 was off by 0.38 eV on average (70% of their mean size), and too low in 16. On the same structures the error was 0.30 eV (55%) in rev-vdW-DF2, 0.28 eV (51%) in RPBE. RPBE has no dispersion term, so can put a state that dispersion binds, as it does a large adsorbed molecule, far too high. The methods' agreement is therefore also counted without it. A value “on a cluster” is a hybrid's on the slab, corrected to the named method on a cluster that is cut from it, and so isn't independent of that hybrid's."], "members": [{"member": "Ge, at a surface Ge atom", "r²SCAN+rVV10": -0.03, "CCSD(T) on a cluster": -0.04, "HSE06-D3(BJ)": -0.05, "rev-vdW-DF2": -0.03, "RPBE": 0.02, "ωB97M-V": -0.04}, {"member": "Si, at a surface Si atom", "r²SCAN+rVV10": -0.03, "CCSD(T) on a cluster": -0.04, "HSE06-D3(BJ)": -0.05, "rev-vdW-DF2": -0.04, "RPBE": 0.01, "ωB97M-V": -0.04}], "agreement": {"margin": 0.03, "all methods but CCSD(T) on a cluster and RPBE": {"on_each_member's_sign": {"agree": 0, "disagree": 0, "too_close_to_tell": 2}, "on_each_pair's_order": {"agree": 0, "disagree": 0, "too_close_to_tell": 1}}, "all methods": {"on_each_member's_sign": {"agree": 0, "disagree": 0, "too_close_to_tell": 2}, "on_each_pair's_order": {"agree": 0, "disagree": 0, "too_close_to_tell": 1}}, "HSE06-D3(BJ) against r²SCAN+rVV10": {"on_each_member's_sign": {"agree": 0, "disagree": 0, "too_close_to_tell": 2}, "on_each_pair's_order": {"agree": 0, "disagree": 0, "too_close_to_tell": 1}, "mean_difference": -0.02, "mean_absolute_difference_as_percent_of_the_mean_size": null, "mean_absolute_difference_in_changes_between_members_as_percent_of_their_mean_size": null}, "rev-vdW-DF2 against r²SCAN+rVV10": {"on_each_member's_sign": {"agree": 0, "disagree": 0, "too_close_to_tell": 2}, "on_each_pair's_order": {"agree": 0, "disagree": 0, "too_close_to_tell": 1}, "mean_difference": -0.005, "mean_absolute_difference_as_percent_of_the_mean_size": null, "mean_absolute_difference_in_changes_between_members_as_percent_of_their_mean_size": null}, "ωB97M-V against r²SCAN+rVV10": {"on_each_member's_sign": {"agree": 0, "disagree": 0, "too_close_to_tell": 2}, "on_each_pair's_order": {"agree": 0, "disagree": 0, "too_close_to_tell": 1}, "mean_difference": -0.01, "mean_absolute_difference_as_percent_of_the_mean_size": null, "mean_absolute_difference_in_changes_between_members_as_percent_of_their_mean_size": null}, "CCSD(T) on a cluster against r²SCAN+rVV10": {"on_each_member's_sign": {"agree": 0, "disagree": 0, "too_close_to_tell": 2}, "on_each_pair's_order": {"agree": 0, "disagree": 0, "too_close_to_tell": 1}, "mean_difference": -0.01, "mean_absolute_difference_as_percent_of_the_mean_size": null, "mean_absolute_difference_in_changes_between_members_as_percent_of_their_mean_size": null}, "RPBE against r²SCAN+rVV10": {"on_each_member's_sign": {"agree": 0, "disagree": 0, "too_close_to_tell": 2}, "on_each_pair's_order": {"agree": 0, "disagree": 0, "too_close_to_tell": 1}, "mean_difference": 0.045, "mean_absolute_difference_as_percent_of_the_mean_size": null, "mean_absolute_difference_in_changes_between_members_as_percent_of_their_mean_size": null}}}, {"quantity": "the reaction energy, in eV", "methods_and_checks": ["Plane-wave PAW DFT on slabs in the DFT code, with no zero-point terms. A learned potential proposed the structures, r²SCAN+rVV10 converged them, and any other method is a single point on those. This sort of step hasn't been checked against measurements. Where 17 of our saddles' energies from the gas were set against experiments, mostly for small molecules on silicon and metals, r²SCAN+rVV10 was off by 0.38 eV on average (70% of their mean size), and too low in 16. On the same structures the error was 0.30 eV (55%) in rev-vdW-DF2, 0.28 eV (51%) in RPBE. RPBE has no dispersion term, so can put a state that dispersion binds, as it does a large adsorbed molecule, far too high. The methods' agreement is therefore also counted without it. A value “on a cluster” is a hybrid's on the slab, corrected to the named method on a cluster that is cut from it, and so isn't independent of that hybrid's."], "members": [{"member": "Ge, at a surface Ge atom", "r²SCAN+rVV10": 0.55, "CCSD(T) on a cluster": 0.43, "HSE06-D3(BJ)": 0.52, "rev-vdW-DF2": 0.58, "RPBE": 0.34, "ωB97M-V": 0.45}, {"member": "Si, at a surface Si atom", "r²SCAN+rVV10": 0.78, "CCSD(T) on a cluster": 0.7, "HSE06-D3(BJ)": 0.75, "rev-vdW-DF2": 0.77, "RPBE": 0.49, "ωB97M-V": 0.73}], "agreement": {"margin": 0.03, "all methods but CCSD(T) on a cluster and RPBE": {"on_each_member's_sign": {"agree": 2, "disagree": 0}, "on_each_pair's_order": {"agree": 1, "disagree": 0}}, "all methods": {"on_each_member's_sign": {"agree": 2, "disagree": 0}, "on_each_pair's_order": {"agree": 1, "disagree": 0}}, "HSE06-D3(BJ) against r²SCAN+rVV10": {"on_each_member's_sign": {"agree": 2, "disagree": 0}, "on_each_pair's_order": {"agree": 1, "disagree": 0}, "mean_difference": -0.03, "mean_absolute_difference_as_percent_of_the_mean_size": 4.5, "mean_absolute_difference_in_changes_between_members_as_percent_of_their_mean_size": 0.0}, "rev-vdW-DF2 against r²SCAN+rVV10": {"on_each_member's_sign": {"agree": 2, "disagree": 0}, "on_each_pair's_order": {"agree": 1, "disagree": 0}, "mean_difference": 0.01, "mean_absolute_difference_as_percent_of_the_mean_size": 3.0, "mean_absolute_difference_in_changes_between_members_as_percent_of_their_mean_size": 17.4}, "ωB97M-V against r²SCAN+rVV10": {"on_each_member's_sign": {"agree": 2, "disagree": 0}, "on_each_pair's_order": {"agree": 1, "disagree": 0}, "mean_difference": -0.075, "mean_absolute_difference_as_percent_of_the_mean_size": 11.3, "mean_absolute_difference_in_changes_between_members_as_percent_of_their_mean_size": 21.7}, "CCSD(T) on a cluster against r²SCAN+rVV10": {"on_each_member's_sign": {"agree": 2, "disagree": 0}, "on_each_pair's_order": {"agree": 1, "disagree": 0}, "mean_difference": -0.1, "mean_absolute_difference_as_percent_of_the_mean_size": 15.0, "mean_absolute_difference_in_changes_between_members_as_percent_of_their_mean_size": 17.4}, "RPBE against r²SCAN+rVV10": {"on_each_member's_sign": {"agree": 2, "disagree": 0}, "on_each_pair's_order": {"agree": 1, "disagree": 0}, "mean_difference": -0.25, "mean_absolute_difference_as_percent_of_the_mean_size": 37.6, "mean_absolute_difference_in_changes_between_members_as_percent_of_their_mean_size": 34.8}}}]}